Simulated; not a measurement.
{"formula": "SnSe2", "space_group": "P6_3mc", "property": "Seebeck coefficient against doping and temperature", "of": {"carriers": "holes"}, "method": {"name": "Boltzmann equation at a constant relaxation time, on r²SCAN's bands with spin–orbit coupling and without rVV10", "program": "The DFT code and BoltzTraP2 26.3.1", "known_error": "In our tests on 18 doped crystals with gaps under 1 eV in r²SCAN, it missed 76 measured coefficients by 24 μV/K in the median, and nine in ten by under 100. Our checks add no k-points between the lines that a note describes, so a value can occasionally be off by several times what they show, above all where many bands cross near an edge, as in a supercell."}, "notes": ["Each mass is that of one parabolic band with as many holes and the same conductivity or Seebeck coefficient. Those are of the holes alone, and count the undoped crystal's own among them.", "The values without an axis are for grains of all orientations side by side.", "While one sign of carrier conducts, the coefficient depends on how the relaxation time changes with energy, and not on its length. The second set of values has scattering in proportion to the density of states, which in doped crystals missed measurements by more, nearly always falling short, and sometimes had the wrong sign.", "Doping only moves the Fermi level in the static crystal's bands, which is crude at 10²¹ per cm³. Phonon drag and polarons are left out, and whether the crystal can be so doped or so heated isn't calculated."], "caution": "Some of these results are doubtful; see the notes after them.", "structure": {"cell": {"a": 3.825, "c": 12.457}, "sites": [["Sn", "2b", "1/3", "2/3", 0], ["Se", "2a", 0, 0, 0.1267], ["Se", "2b", "1/3", "2/3", 0.3735]], "relaxed_in": "r²SCAN+rVV10", "starting_structure": "a calculated one from the Alexandria database"}, "values": {"net_doping_per_cm3": [1e+18, 1e+19, 1e+20, 1e+21], "seebeck_coefficient_microvolt_per_K": {"300 K": [627, 429, 238, 88], "600 K": [513, 533, 340, 165], "900 K": [-277, 176, 399, 222]}, "seebeck_coefficient_with_scattering_by_density_of_states_microvolt_per_K": {"300 K": [558, 361, 172, 49], "600 K": [-230, 444, 274, 107], "900 K": [-423, -376, 269, 160]}, "seebeck_coefficient_by_axis_microvolt_per_K": {"a": {"300 K": [611, 413, 223, 94], "600 K": [432, 542, 352, 189], "900 K": [-336, 90, 420, 249]}, "c": {"300 K": [644, 446, 254, 84], "600 K": [603, 526, 330, 142], "900 K": [-134, 310, 375, 188]}}, "conductivity_over_relaxation_time_1e18_per_ohm_m_s": {"300 K": [0.024, 0.24, 2.2, 15], "600 K": [0.02, 0.16, 1.6, 14], "900 K": [0.28, 0.24, 1.4, 13]}, "conductivity_over_relaxation_time_by_axis_1e18_per_ohm_m_s": {"a": {"300 K": [0.019, 0.18, 1.7, 10], "600 K": [0.016, 0.12, 1.2, 10], "900 K": [0.3, 0.22, 1.1, 11]}, "c": {"300 K": [0.035, 0.35, 3.4, 26], "600 K": [0.028, 0.25, 2.5, 21], "900 K": [0.25, 0.28, 1.9, 17]}}, "undoped_seebeck_coefficient_microvolt_per_K": {"600 K": -427, "900 K": -314}, "undoped_seebeck_coefficient_with_scattering_by_density_of_states_microvolt_per_K": {"600 K": -606, "900 K": -416}, "undoped_seebeck_coefficient_by_axis_microvolt_per_K": {"a": {"600 K": -506, "900 K": -363}, "c": {"600 K": -247, "900 K": -188}}, "undoped_conductivity_over_relaxation_time_1e18_per_ohm_m_s": {"600 K": 0.018, "900 K": 0.31}, "undoped_conductivity_over_relaxation_time_by_axis_1e18_per_ohm_m_s": {"a": {"600 K": 0.019, "900 K": 0.34}, "c": {"600 K": 0.017, "900 K": 0.26}}, "undoped_carriers_of_each_sign_per_cm3": {"600 K": 1.9e+17, "900 K": 3.5e+18}, "fermi_level_below_the_valence_band_top_eV": {"300 K": [-0.13, -0.07, 0.0, 0.09], "600 K": [-0.32, -0.2, -0.08, 0.06], "900 K": [-0.43, -0.35, -0.18, 0.02]}, "conductivity_mass_in_electron_masses": {"300 K": [1.2, 1.2, 1.3, 1.8], "600 K": [1.7, 1.7, 1.8, 2.0], "900 K": [2.0, 2.0, 2.1, 2.2]}, "seebeck_mass_in_electron_masses": {"300 K": [2.8, 2.8, 2.9, 3.1], "600 K": [3.2, 3.2, 3.3, 3.5], "900 K": [3.6, 3.6, 3.7, 3.9]}, "highest_power_factor_over_relaxation_time_1e10_W_per_m_K2_s": {"300 K": 15, "600 K": 38, "900 K": 63}, "doping_at_that_power_factor_per_cm3": {"300 K": 3e+20, "600 K": 1e+21, "900 K": 1e+21}, "seebeck_coefficient_at_that_power_factor_microvolt_per_K": {"300 K": 160, "600 K": 165, "900 K": 222}, "gap_of_these_bands_eV": 0.69}, "ground_state": {"method": "r²SCAN+rVV10", "program": "dft", "energy_above_hull_meV_per_atom": 0, "magnetic_order": "none"}, "notes_on_the_results": {"notes": ["The undoped crystal's own electrons and holes change the coefficient by 10 μV/K or more up to 10¹⁸ per cm³ at 600 K and up to 10¹⁹ at 900 K, and the second set's often at heavier doping and lower temperature too. Those values, of which some even have their sign reversed, hang on the gap, and on giving electrons and holes the same relaxation time. r²SCAN usually makes a gap too narrow. HSE06 gives these bands a gap of 1.03 eV.", "The bands have a gap of 0.69 eV, against a gap of 0.76 eV without spin–orbit coupling.", "The sums count the calculated bands' states within 1.2 eV of the band edges, with BoltzTraP2's limit on the Fermi function's argument (fd._FD_XMAX) set to 60. For the second set, our script finds the mean squared velocity at each energy in bins of 0.005 meV, on up to eight randomly shifted k-meshes.", "BoltzTraP2 interpolated the bands from 273 k-points that symmetry leaves distinct, and misses further points near the edges by about 2 meV. The crystal's lattice planes lie up to 12.5 Å apart, so each k-point near a band edge was put on a line of 12 across the zone, at right angles to those planes. As a check, the sums were repeated with lines of half as many, and with a Fourier series that is smoother from one line to the next, each time with other random shifts. That changes the given tables of Seebeck coefficients and conductivities by 5% or less, with a coefficient's size taken as at least 86 μV/K and at most 500.", "The undoped values hang on the gap, and the coefficient above all on the assumption that electrons and holes have the same relaxation time. At 300 K so few carriers cross the gap that they aren't given.", "The highest power factor is sought among the dopings of 10¹⁷ to 10²¹ per cm³ that give the coefficient the carriers' own sign, and leave the Fermi level within 0.5 eV of the gap. At 600 and 900 K it is still rising at one of those limits.", "The remaining notes are on the crystal's structure and ground state.", "At its size, the gap in r²SCAN+rVV10 is typically 20 to 40% too narrow, by our tests, and can be under half the real one."]}, "run_times": {"this_property": ["r²SCAN single point, 2 runs (6 atoms): 4 s (72 k-points) and 6 s (300 k-points) on 4 vCPUs (AMD EPYC).", "r²SCAN single point with band energies, 2 runs (6 atoms, 192 k-points): 10 s (bands at 91 k-points) and 10 s (bands at 15 k-points) on 4 vCPUs (AMD EPYC).", "r²SCAN+SOC single point with band energies, 3 runs (6 atoms, 192 k-points): from 10 s (bands at 28 k-points) to 19 s (bands at 92 k-points) on 16 vCPUs (AMD EPYC), summing to 41 s.", "r²SCAN+SOC single point with band energies (6 atoms, 192 k-points, bands at 163 k-points): 2.4 min on 4 vCPUs (Intel Xeon).", "BoltzTraP2, band interpolation and Boltzmann transport, 3 runs (6 atoms, 22 bands): from 42 s (273 irreducible k-points) to 52 s (198 irreducible k-points) on 4 vCPUs (Intel Xeon), summing to 2.4 min.", "Together these used 32 vCPU-minutes."]}}